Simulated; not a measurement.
{"formula": "Sc2Mo", "space_group": "C2/m", "property": "Bader charges", "method": {"name": "r²SCAN, with Bader's analysis of the density", "program": "our DFT code", "known_error": "In our tests on over 100 crystals, our DFT code's and VASP's mean charges of an element differed by 0.01 e in the median, and by about 0.3 e at most, in perchlorates, where our DFT code's match a calculation with all the electrons."}, "notes": ["Sites are numbered by element in the order of the structure's list, and are given only where an element's atoms differ by 0.05 e or more.", "A Bader charge is not an oxidation state: in a salt it's usually smaller, and in an alloy it also counts how the atoms share the space.", "Our own script averages the atoms' charges, and gives any maximum of the density on a bond between two like atoms of a non-metal or metalloid to those atoms.", "Electrons between the atoms, as in an electride, count as an atom's unless the density has a maximum there.", "The remaining notes are on the crystal's structure and ground state.", "r²SCAN can give a metal moments that are too large, or that the real one lacks, and can choose the wrong order."], "caution": "The crystal's structure or ground state is in some doubt; see the notes after the results.", "values": {"mean_charges_e": {"Sc": 0.89, "Mo": -1.79}, "charges_of_unlike_sites_e": {"Sc1": 0.99, "Sc2": 0.8}, "mean_basin_volumes_Å3": {"Sc": 16.9, "Mo": 29.6}}, "structure": {"cell": {"a": 10.902, "b": 3.335, "c": 7.426, "beta": 110.28}, "sites": [["Sc", "4i", 0.012, 0, 0.2137], ["Sc", "4i", 0.3294, 0, 0.3836], ["Mo", "4i", 0.3135, 0, 0.9424]], "relaxed_in": "r²SCAN", "starting_structure": "a calculated one from the Alexandria database"}, "ground_state": {"method": "r²SCAN", "program": "our DFT code", "energy_above_hull_meV_per_atom": 56, "magnetic_order": "ferromagnetic", "kind_of_order_is_decided_in_this_method": false}, "notes_on_the_results": {"notes": ["The remaining notes are on the crystal's structure and ground state.", "Another structure of this formula, one from Alexandria in space group P4/nmm, lies 11 meV per atom below the crystal.", "The magnetic order is undecided, since the lowest states are too close to rank with confidence."]}, "run_times": {"this_property": ["Our DFT code, r²SCAN single point with Bader charges (6 atoms, 800 k-points, spin-polarised): 35 s on 16 vCPUs (AMD EPYC)."]}}